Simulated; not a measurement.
{"formula": "Pr2Rh3Ge", "space_group": "R-3m", "property": "plasma frequency and Fermi velocity", "method": {"name": "r²SCAN", "program": "Our DFT code and BoltzTraP2 26.3.1", "known_error": "In our tests on 28 metals, its plasma frequencies missed the measured ones by 13% in the median and were mostly too high, most of all in the magnets Fe and FeSn, at 1.7 and 2.6 times the measured."}, "notes": ["BoltzTraP2 interpolated the bands from 518 irreducible k-points. The sums over the Fermi surface are at 300 K, without spin–orbit coupling. The plasma frequency is Drude's, unscreened. All electrons are taken to have one mean free path λ, which isn't calculated. Correlations that make electrons heavier are left out.", "The remaining notes are on the crystal's structure and ground state.", "Pr is calculated as trivalent, with its 4f electrons held in the core, so their moment and levels are left out. Its PAW file is pslibrary's, regenerated with an added f projector that was set by agreement with VASP."], "values": {"plasma_frequency_eV": 4.52, "rms_fermi_velocity_1e5_m_per_s": 5.34, "resistivity_times_mean_free_path_1e-16_ohm_m2": 13.3, "lowest_plasma_frequency_eV": 3.93, "highest_plasma_frequency_eV": 5.51, "resistivity_times_mean_free_path_along_best_axis_1e-16_ohm_m2": 9.41, "resistivity_times_mean_free_path_along_worst_axis_1e-16_ohm_m2": 16.8}, "structure": {"cell": {"a": 5.687, "c": 12.066}, "sites": [["Pr", "6c", 0, 0, 0.3712], ["Rh", "9d", 0.5, 0, 0.5], ["Ge", "3a", 0, 0, 0]], "relaxed_in": "r²SCAN", "starting_structure": "a calculated one from the Materials Project"}, "ground_state": {"method": "r²SCAN", "program": "our DFT code", "energy_above_hull_meV_per_atom": 9, "magnetic_order_without_4f_moments": "none"}, "notes_on_the_results": {"notes": ["The plasma frequency is 3.93 eV in the ab plane and 5.51 along c, with a root mean square of 4.52. On their own k-mesh, these sums have 0.52 states per eV and atom at the Fermi level.", "The resistivity times λ is 16.8 × 10⁻¹⁶ Ω m² in the ab plane and 9.41 along c, with a harmonic mean of 13.3."]}, "run_times": {"this_property": ["Our DFT code, r²SCAN single point with band energies, 2 runs (6 atoms, 500 k-points): 14 s (bands at 77 k-points) and 21 s (bands at 231 k-points) on 4 vCPUs (AMD EPYC).", "Our DFT code, r²SCAN single point with band energies, 3 runs (6 atoms, 500 k-points): from 11 s to 11 s (both of those: bands at 320 k-points) on 16 vCPUs (AMD EPYC), summing to 33 s.", "BoltzTraP2, band interpolation and Boltzmann transport, 3 runs (6 atoms): from 4 s (4 bands, 77 irreducible k-points) to 5 s (5 bands, 231 irreducible k-points) on 4 vCPUs (AMD EPYC), summing to 13 s.", "Together these used 12 vCPU-minutes."]}}